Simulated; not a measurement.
{"formula": "LaAuIn6", "space_group": "P4/mmm", "property": "electric field gradients and quadrupole couplings", "method": {"name": "r²SCAN", "program": "dft", "known_error": "These runs use's own PAW data, which differ from the ground state's."}, "notes": ["The gradients are for atoms at rest. Vzz is the tensor's principal value of largest size. A coupling is the size of eQVzz/h, for the isotope's tabulated quadrupole moment Q (Stone, IAEA, INDC(NDS)-0833, 2021). A site's number counts its element's sites in the structure's order.", "Spin–orbit coupling is left out, which can move the gradients at and beside Au and In. In our tests it moved some heavy elements' by next to nothing, and Bi's in Bi₂Se₃ by over half.", "At La, In1 and In2, a coarser mesh of k-points may change the gradient by up to a quarter, or by 0.04 × 10²¹ V/m² where it is small."], "caution": "Some of these results are doubtful; see the notes after them.", "values": {"sites": {"La": {"Vzz_1e21_V_per_m2": 3.18, "asymmetry": 0.0, "isotope": "139La", "quadrupole_coupling_size_MHz": 15.8, "highest_NQR_line_MHz": 3.39}, "Au": {"Vzz_1e21_V_per_m2": 5.87, "asymmetry": 0.0, "Vzz_axis": "along c", "isotope": "197Au", "quadrupole_coupling_size_MHz": 77.6, "highest_NQR_line_MHz": 38.8}, "In1": {"Vzz_1e21_V_per_m2": -4.15, "asymmetry": 0.0, "isotope": "115In", "quadrupole_coupling_size_MHz": 77.5, "highest_NQR_line_MHz": 12.9}, "In2": {"Vzz_1e21_V_per_m2": -6.35, "asymmetry": 0.96, "isotope": "115In", "quadrupole_coupling_size_MHz": 119, "highest_NQR_line_MHz": 18.2}}}, "structure": {"cell": {"a": 4.907, "c": 8.709}, "sites": [["La", "1a", 0, 0, 0], ["Au", "1b", 0, 0, 0.5], ["In", "2h", 0.5, 0.5, 0.1542], ["In", "4i", 0, 0.5, 0.3284]], "relaxed_in": "r²SCAN", "starting_structure": "a calculated one from the Alexandria database"}, "ground_state": {"method": "r²SCAN", "program": "dft", "energy_above_hull_meV_per_atom": 63, "magnetic_order": "none"}, "notes_on_the_results": {"notes": ["By Löwdin's projections in the DFT code, Au's d orbitals hold 9.61 electrons, and dxy + dx²−y² − (dxz + dyz)/2 − dz² is −0.01, with z along the axis of Vzz. These counts move charge from anions to cations, so they compare only between sites with like neighbours, and to about 0.03 electron. A positive imbalance makes Vzz more positive, but uneven p orbitals, which aren't counted, often outweigh it.", "The gradient at Au is less sure than the known error says. Those of linear gold(I) were 11 to 38% too small, and those of square-planar gold(III) up to 1.9 mm/s off, most of all where the measured one is near zero.", "Where the asymmetry is near 1, Vzz's sign and axis say little."]}, "run_times": {"this_property": ["r²SCAN single point with electric field gradients (8 atoms, 1,960 k-points): 38 s on 4 vCPUs (Intel Xeon).", "r²SCAN single point with electric field gradients on a coarser k-mesh as a check (8 atoms, 810 k-points): 32 s on 4 vCPUs (Intel Xeon).", "r²SCAN single point (8 atoms, 392 k-points): 23 s on 4 vCPUs (Intel Xeon).", "Together these used 6.2 vCPU-minutes."]}}